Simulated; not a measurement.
{"step": "CH3OH* → CH3* + OH*", "covered_by": "N(CH3)2*, 5 in the cell, or 4.5 a nm²", "face": "Mo(110)", "about": "Part of a network of reactions for the thermal atomic layer deposition of Mo on itself. The slab was cut from the crystal at rev-vdW-DF2's lattice (a = 3.149 Å), and is 6.7 Å thick, with its lowest 50% of atoms held. In rev-vdW-DF2's tests of this slab with Cl, CO and an adatom, a finer k-mesh than the energies' moved an energy of adsorption by up to 0.03 eV (1.5%), a wider cell (where the site was the same) by 0.02 eV (0.8%), and more held layers by 0.02 eV (0.9%), where the percentages are of those energies' mean size. ", "method": "Plane-wave PAW DFT in our DFT code. rev-vdW-DF2 made the structures and vibrations, from starts that learned potentials proposed, and r²SCAN+rVV10, optB88-vdW and RPBE are single points on those structures. optB88-vdW is close kin to rev-vdW-DF2, so their agreement shows little. RPBE has no dispersion, so it binds large fragments too weakly, to the slab and to each other. A star marks what is adsorbed. Energies are electronic, with no zero-point energy unless they say so. PET-MAD ran with D3 dispersion. The slab is Mo64, with its lowest 32 atoms held, in a cell of 1.12 nm² by 25 Å, with a dipole correction. Its k-mesh is 2×2 shifted for structures and 3×3 for energies, which are extrapolated from a Gaussian smearing of 0.2 eV. Each energy had a search for lower electronic states. rev-vdW-DF2's also tested for a magnet, and the other methods have spin only where it found one. In a bond or a structure the slab's atoms are marked (s) and the layer's (l), and z is from the slab's highest atom under the layer alone. Atoms count as bonded within 1.22 times the sum of their covalent radii plus 0.1 Å, and hollows of different stacking aren't told apart. Wavenumbers are with the slab held still, so by the reduced mass the stretch of a bond to one of its atoms is too low, by up to about half where that atom is much the lighter. The layer is held still too, so the stretch of a heavy atom's bond to one of its light atoms can be several times too low. The layer's copies are spectators, and whatever the equation names is added to them. Every structure has that same count, which stay whole on the slab but are arranged anew, and its energy is taken against the layer alone, as its own search arranged it, which needn't be the lowest way. What is added can squeeze the spectators into the rest of a small cell, which can cost more than on a wide face at this coverage. Only a metal atom that is added, bare or in a complex, may bond to spectators, and not if one of its ligands is their like. Any other bond to one counts as another species, and so as another step. Whether such a layer would form, or last at a process's temperature, isn't tested here. Each reactant and product is at its lowest found, in a cell of its own with the whole layer.", "the_layer_alone_in_rev-vdW-DF2": {"copies_by_their_bonds": {"N to 2 Mo": 3, "H to 1 Mo; N to 2 Mo": 2}}, "search": "The learned potential PET-MAD began 18 scans and 40 guesses with the bonds half made, tried tops in 112 further arrangements of the spectators, and refined the lowest. DFT tried 2 of its lowest paths, and a lower one may exist. Moves between sites, of the spectators too, are taken to be faster than the step.", "known_errors": ["Against 15 barriers of small molecules on Ru, Rh, Ir and NiAl, derived from measurements (three are those of functionals that match molecular beams, one of them RPBE), the mean absolute error was 0.41 eV (46% of the mean size) in rev-vdW-DF2, 0.50 (55%) in r²SCAN+rVV10, 0.35 (39%) in optB88-vdW and 0.16 (18%) in RPBE. On average rev-vdW-DF2 put the 7 from the gas 0.56 eV (77%) too low, the 5 splittings on the surface 0.29 eV (31%) too low and the 3 recombinations 0.28 eV (22%) too high. In rev-vdW-DF2, 29 differences between them of over 0.2 eV (0.87 on average) were 58% off, and 86% had the right sign. So rev-vdW-DF2 missed our pass mark (0.2 eV and 25%, with differences under 50% off and 85% right in sign). RPBE met it. Trends between faces are barely tested. No measured case had a halogen, a precursor or a large ligand, or was on Mo or a silicide.", "That check is of clean faces. Among spectators only two values were checked, water's binding among O on Ru and CO's barrier to burning among O on Rh (with 0.44 of a layer, against the measured 0.5), and the mean absolute error was 0.18 eV (20% of the mean size) in rev-vdW-DF2, 0.33 (37%) in r²SCAN+rVV10, 0.18 (21%) in optB88-vdW and 0.27 (30%) in RPBE. These are too few for a pass.", "A lower arrangement may exist. A fragment that is no step's reactant has seldom had such a start.", "Of 161 random states and tops on covered faces, a search twice as long from another seed found one lower by over 0.1 eV for 29 (18%), by 1.12 eV at most, and only a higher one for 25. It found one for 1 of the 2 that had none.", "In 14 random cases with no spin in the narrower cells, VASP's r²SCAN+rVV10 gave the saddles' heights over their two ends within 0.008 eV of this program's on average (1.0% of their mean size), and 0.04 eV at worst."], "outcome": "On the lowest proposed path DFT couldn't converge this step's saddle, so the barrier is only an estimate, which may be too high or too low. The top is no stationary point: DFT relaxed it with its reacting coordinates held where PET-MAD's path was highest, and with springs on any other bond within the adsorbate that was about to part. ", "top_above_the_reactants_eV": {"clean": {"rev-vdW-DF2": 1.03, "r²SCAN+rVV10": 1.15, "optB88-vdW": 1.02, "RPBE": 1.25}}, "top_above_the_free_molecule_eV": {"clean": {"rev-vdW-DF2": 0.19, "r²SCAN+rVV10": 0.19, "optB88-vdW": 0.15, "RPBE": 0.98}}, "top_above_the_products_eV": {"clean": {"rev-vdW-DF2": 2.99, "r²SCAN+rVV10": 3.33, "optB88-vdW": 2.93, "RPBE": 2.82}}, "reaction_energy_eV": {"covered": {"rev-vdW-DF2": -1.61, "r²SCAN+rVV10": -1.91, "optB88-vdW": -1.56, "RPBE": -0.7, "range": "1.21 eV, 84% of their mean size (0.35 eV without RPBE)", "signs": "agree"}, "clean": {"rev-vdW-DF2": -1.97, "r²SCAN+rVV10": -2.18, "optB88-vdW": -1.91, "RPBE": -1.57}}, "in_rev-vdW-DF2": {"apart": {"CH3OH*": "it lies clear of the slab", "CH3*": "C to 3 Mo", "OH*": "O to 3 Mo"}, "at_the_top": {"bonds_to_the_slab_Å": {"O5–Mo(s)": [2.13, 2.29]}, "own_bonds_Å": {"C1–H2": 1.08, "C1–H3": 1.09, "C1–H4": 1.09, "O5–H6": 0.98}, "bader_charge_e": -0.6, "bader_charges_e": {"C1": -0.07, "H2": 0.02, "H3": 0.01, "H4": 0.0, "O5": -1.09, "H6": 0.53}, "work_function_eV": {"the_layer_alone": 3.07, "with_it": 3.21}, "moment_of_the_cell_μB": 0.86, "wavenumbers_cm-1": "95i 27 87 141 194 207 351 389 444 604 641 701 1349 1357 3004 3157 3194 3581", "to_the_nearest_spectators_Å": ["H6–H(l) 2.15", "H2–H(l) 2.18", "H2–H(l) 2.32"], "structure_Å": "C1 0.00 0.00 3.38; H2 0.65 0.65 2.80; H3 -0.79 0.44 3.99; H4 0.38 -0.98 3.66; O5 -1.12 -0.47 1.53; H6 -1.04 -1.37 1.89; Mo(s) -2.71 -0.49 -0.12; Mo(s) 0.04 -0.54 -0.25; H(l) -2.16 -3.20 1.67; H(l) 2.82 0.51 3.03; H(l) -0.56 2.34 1.76"}}, "notes": ["CH3OH* is bound differently on the clean face (O to 1 Mo), so the two faces' values are of unlike states.", "In RPBE the reactant lies above the free molecule at this structure, so barriers and rates from that state mean little there."], "run_times": ["a search for a fragment's layers with the learned potential PET-MAD (136 atoms): 2,316 s on 16 vCPUs (AMD EPYC).", "anneals by molecular dynamics, and relaxations with a learned potential, and not DFT (109 atoms): 113 s on one shared H100.", "relaxations with a learned potential, and not DFT (109 atoms): 2 s on one shared H100.", "rev-vdW-DF2 relaxation of a slab in our DFT code, 5 runs (109 atoms): 74 to 183 s each on 16 vCPUs (AMD EPYC).", "rev-vdW-DF2 single point on a slab in our DFT code, with a search for lower electronic states, 3 runs (109 to 115 atoms): 50 to 915 s each on 16 vCPUs (AMD EPYC, Intel Xeon).", "a search for a fragment's poses with the learned potential PET-MAD (70 atoms): 112 s on 16 vCPUs (AMD EPYC).", "a search for a step's saddles with the learned potential PET-MAD, 2 runs (70 to 115 atoms): 973 to 3,424 s each on 16 vCPUs (AMD EPYC).", "a search for a fragment's poses among spectators with the learned potential PET-MAD (115 atoms): 937 s on 16 vCPUs (AMD EPYC).", "rev-vdW-DF2 search for a saddle and its ends in our DFT code, with the learned potential PET-MAD choosing the steps, 2 runs (115 atoms): 6,439 to 11,285 s each on 16 vCPUs (Intel Xeon).", "r²SCAN+rVV10 single point on a slab in our DFT code, with a search for lower electronic states (109 atoms): 133 s on 16 vCPUs (AMD EPYC).", "optB88-vdW single point on a slab in our DFT code, with a search for lower electronic states (109 atoms): 53 s on 16 vCPUs (AMD EPYC).", "RPBE single point on a slab in our DFT code, with a search for lower electronic states (109 atoms): 45 s on 16 vCPUs (AMD EPYC).", "r²SCAN+rVV10 single point on a slab in our DFT code, with a search for lower electronic states, 2 runs (115 atoms): 415 to 666 s each on 32 vCPUs (Intel Xeon).", "optB88-vdW single point on a slab in our DFT code, with a search for lower electronic states, 2 runs (115 atoms): 164 to 196 s each on 32 vCPUs (AMD EPYC).", "RPBE single point on a slab in our DFT code, with a search for lower electronic states, 2 runs (115 atoms): 124 to 141 s each on 32 vCPUs (AMD EPYC).", "rev-vdW-DF2 force constants of an adsorbate by finite differences in our DFT code, 2 runs (115 atoms): 924 to 2,606 s each on 16 vCPUs (Intel Xeon).", "rev-vdW-DF2 single point on a slab in our DFT code, with a search for lower electronic states (115 atoms): 169 s on 32 vCPUs (AMD EPYC)."]}